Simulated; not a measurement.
{"formula": "YbIr2", "space_group": "Fd-3m", "property": "orbital make-up of the electronic states", "method": {"name": "r²SCAN, with Löwdin's projections of the states", "program": "our DFT code", "known_error": "In our tests on 61 crystals, our DFT code and VASP agreed within 0.05 eV on a centre and 1 point on a share nine times in ten, but another choice of orbitals often changes a share by 10 to 60% of itself, and typically moves a centre by 0.1 eV, or by 0.3 for an early metal's d and 0.7 for a metal's p."}, "notes": ["Our DFT code projects the states on free atoms' orbitals, made orthogonal by Löwdin's method, and our own script averages over energy, so counts and shares are approximate.", "A shell's centre is the mean energy of the middle 80% of its filled states, over all its element's atoms, and its marks are the means around their 10% and 90% points. Its count includes its share of the bonds, so a formally empty shell has one too.", "Energies are from the Fermi level, and states are counted down to −12 eV, or −17 for Yb 5d. A shell may have gaps between its marks, so its centre is a mean and needn't be a level. Weight in a distant band can pull a mark far out, and the centre too.", "Densities of states are of both spins, and are converged to about 5%, except beside narrow peaks and in dips. Those at the Fermi level are averaged over about 0.1 eV, so beside a steep edge they take in its tail.", "The rest of the states lies in shells that aren't named, such as most elements' outer s, or in no orbital, as between the atoms. Most metals' empty p shells aren't projected on, so their neighbours' counts and shares take in part of that weight.", "The d shell of Yb is wide enough to take in part of the neighbours' states, so its weight in the filled states and at the Fermi level can be too high.", "These states are calculated without spin–orbit coupling, which would split Ir 5d and Yb 4f.", "The remaining notes are on the crystal's structure and ground state.", "r²SCAN binds trivalent Yb too weakly, by about 0.6 eV for each Yb atom beyond its usual error, and divalent YbCl₂ by 0.4, in our tests against measurement. It also puts Yb's filled 4f levels too high, which narrows the gap of a compound of divalent Yb or closes it."], "caution": "The crystal's structure or ground state is in some doubt; see the notes after the results.", "structure": {"origin_choice": 2, "cell": {"a": 7.498}, "sites": [["Yb", "8a", 0.125, 0.125, 0.125], ["Ir", "16d", 0.5, 0.5, 0.5]], "relaxed_in": "r²SCAN", "starting_structure": "a measured one from the Crystallography Open Database"}, "values": {"filled_shells": {"Yb 5d": {"electrons_per_atom": 2.1, "centre_eV": -3.25, "lower_mark_eV": -6.0, "upper_mark_eV": -0.9}, "Yb 4f": {"electrons_per_atom": 13.5, "centre_eV": -0.87, "lower_mark_eV": -1.4, "upper_mark_eV": -0.4}, "Ir 5d": {"electrons_per_atom": 7.9, "centre_eV": -2.98, "lower_mark_eV": -5.3, "upper_mark_eV": -0.6}}, "states_at_the_fermi_level_per_eV_per_atom": 1.95, "mean_states_per_eV_per_atom_in_ranges_from_the_fermi_level": {"−1.5 to 0 eV": 3.79, "−0.3 to 0 eV": 1.74, "0 to 0.3 eV": 1.04, "0 to 1.5 eV": 0.7}, "shares_at_the_fermi_level_percent": {"Yb 4f": 58, "Ir 5d": 38, "Yb 5d": 3, "the rest": 2}, "states_at_the_fermi_level_per_eV_per_atom_of_its_element": {"Yb 5d": 0.16, "Yb 4f": 3.38, "Ir 5d": 1.11}}, "ground_state": {"method": "r²SCAN", "program": "our DFT code", "energy_above_hull_meV_per_atom": 0, "magnetic_order": "antiferromagnetic"}, "notes_on_the_results": {"notes": ["Within 1.5 eV of the Fermi level the density of states, per eV and atom and averaged over about 0.1 eV, is highest (9.74) at −0.95 eV. It stays above half of that from −1.13 to −0.83 eV. Within 1.5 eV of the Fermi level it is lowest (0.41) at +0.45 eV.", "The remaining notes are on the crystal's structure and ground state.", "DFT often gives a metal weak moments that the real one lacks, so this one's may not be real.", "Spin–orbit coupling takes the ground state's density of states at the Fermi level from 1.95 to 2.89 per eV per atom. So large a change may come from a sharp peak, and is then unreliable.", "Spin–orbit coupling takes the ground state's largest spin moment from 0.43 to 0.23 μB."]}, "run_times": {"this_property": ["Our DFT code, r²SCAN single point with density of states (12 atoms, 8×8×8 k-mesh, 15×15×15 k-mesh for the density of states, spin-polarised): 2.6 min on 16 vCPUs (AMD EPYC)."]}}